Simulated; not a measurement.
{"formula": "NaCoS2", "space_group": "P-3m1", "property": "effective masses", "method": {"name": "r²SCAN without spin–orbit coupling or phonons, as the bare bands' conductivity masses, averaged over each edge's carriers at 300 K", "program": "The DFT code and BoltzTraP2 26.3.1"}, "notes": ["A carrier's mass is the harmonic mean over directions.", "The distance to the next band is the least at one k-point, among the states within 0.1 eV of the edge.", "Coordinates of k are in the reciprocal axes of the conventional cell.", "The remaining notes are on the crystal's structure and ground state.", "The gap in r²SCAN is typically 20 to 30% too narrow, by our tests."], "caution": "Some of these results are doubtful; see the notes after them.", "structure": {"cell": {"a": 3.425, "c": 6.354}, "sites": [["Na", "1a", 0, 0, 0], ["Co", "1b", 0, 0, 0.5], ["S", "2d", "1/3", "2/3", 0.3179]], "relaxed_in": "r²SCAN", "starting_structure": "a calculated one, made by putting other elements into a structure from the Materials Project or the Crystallography Open Database and relaxing it with the learned potential PET-OMat"}, "values": {"electron_mass_mₑ": 0.72, "electron_masses_by_direction_mₑ": {"in the ab plane": 0.6, "along c": 1.2}, "electron_density_of_states_mass_mₑ": 3.3, "effective_density_of_conduction_states_at_300_K_per_cm3": 1.5e+20, "conduction_bottom_at": "near k = (0.26, 0.01, 0.33)", "distance_to_the_next_conduction_band_eV": 0.31, "hole_mass_mₑ": 3.3, "hole_masses_by_direction_mₑ": {"in the ab plane": 2.7, "along c": 5.8}, "hole_density_of_states_mass_mₑ": 11, "effective_density_of_valence_states_at_300_K_per_cm3": 9e+20, "valence_top_at": "near k = (0.02, 0.11, 0.48)", "distance_to_the_next_valence_band_eV": 0.01}, "ground_state": {"method": "r²SCAN", "program": "dft", "energy_above_hull_meV_per_atom": 0, "magnetic_order": "none"}, "notes_on_the_results": {"notes": ["HSE06 puts the valence top at Γ, so the holes' masses may differ from these."], "on_the_method": {"known_error": "We have no test on bands as narrow as its holes', whose masses depend strongly on the functional, and whose real carriers often hop as small polarons."}}, "run_times": {"this_property": ["r²SCAN single point with band energies, 6 runs (4 atoms, 196 k-points): from 4 s (bands at 2 k-points) to 8 s (bands at 320 k-points) on 4 vCPUs, summing to 37 s.", "BoltzTraP2, band interpolation and Boltzmann transport (4 atoms, 5 bands, 611 irreducible k-points): 20 s on 4 vCPUs (AMD EPYC).", "Together these used 3.8 vCPU-minutes."]}}